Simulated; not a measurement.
{"step": "Sc(Me-amd)Cp2* → ScCp2* + Me-amd*", "covered_by": "H*, 14 in the cell, or 6.9 a nm²", "abbreviations": {"Me-amd": "N,N'-dimethylacetamidinate, C4H9N2", "Cp": "cyclopentadienyl, C5H5"}, "face": "Al₃Sc(111)", "about": "Part of a network of reactions for the thermal atomic layer deposition of Al3Sc on itself. The slab was cut from the crystal at rev-vdW-DF2's lattice (a = 4.094 Å), and is 7.3 Å thick, with its lowest 50% of atoms held and Al and Sc outermost. In rev-vdW-DF2 it had the lowest surface energy of 9 endings of 5 low-index faces that aren't polar, each in its smallest cell, at chemical potentials midway between those of the film's equilibria with its two neighbouring solids. In rev-vdW-DF2's tests of this slab with Cl, CO and an adatom, a finer k-mesh than the energies' moved an energy of adsorption by up to 0.03 eV (2.3%), a wider cell (where the site was the same) by 0.04 eV (2.8%), and more held layers by 0.11 eV (7.6%), where the percentages are of those energies' mean size.", "method": "Plane-wave PAW DFT in our DFT code. rev-vdW-DF2 made the structures and vibrations, from starts that learned potentials proposed, and r²SCAN+rVV10, optB88-vdW and RPBE are single points on those structures. optB88-vdW is close kin to rev-vdW-DF2, so their agreement shows little. RPBE has no dispersion, so it binds large fragments too weakly, to the slab and to each other. A star marks what is adsorbed. Energies are electronic, with no zero-point energy unless they say so. PET-MAD ran with D3 dispersion. The slab is Al84Sc28, with its lowest 56 atoms held, in a cell of 2.03 nm² by 27.5 Å, with a dipole correction. Its k-mesh is 2×2 shifted for structures and 2×2 shifted for energies, which are extrapolated from a Gaussian smearing of 0.2 eV. Each energy had a search for lower electronic states. rev-vdW-DF2's also tested for a magnet, and the other methods have spin only where it found one. In a bond or a structure the slab's atoms are marked (s) and the layer's (l), and z is from the slab's highest atom under the layer alone. Atoms count as bonded within 1.22 times the sum of their covalent radii plus 0.1 Å, and hollows of different stacking aren't told apart. Wavenumbers are with the slab held still, so by the reduced mass the stretch of a bond to one of its atoms is too low, by up to about half where that atom is much the lighter. The layer is held still too, so the stretch of a heavy atom's bond to one of its light atoms can be several times too low. The layer's copies are spectators, and whatever the equation names is added to them. Every structure has that same count, which stay whole on the slab but are arranged anew, and its energy is taken against the layer alone, as its own search arranged it, which needn't be the lowest way. What is added can squeeze the spectators into the rest of a small cell, which can cost more than on a wide face at this coverage. Only a metal atom that is added, bare or in a complex, may bond to spectators, and not if one of its ligands is their like. Any other bond to one counts as another species, and so as another step. Whether such a layer would form, or last at a process's temperature, isn't tested here. Each reactant and product is at its lowest found, in a cell of its own with the whole layer. But Sc(Me-amd)Cp2* was sought by landing the free molecule, so a lower form may lie behind a barrier. A path may pass through such a form, and the values still count from the given one.", "the_layer_alone_in_rev-vdW-DF2": {"copies_by_their_bonds": {"H to 2 Al and 1 Sc": 14}}, "search": "The learned potential PET-MAD began 64 scans, and refined the lowest. DFT tried 3 of its lowest paths, and a lower one may exist. Moves between sites, of the spectators too, are taken to be faster than the step.", "known_errors": ["Against 15 barriers of small molecules on Ru, Rh, Ir and NiAl, derived from measurements (three are those of functionals that match molecular beams, one of them RPBE), the mean absolute error was 0.41 eV (46% of the mean size) in rev-vdW-DF2, 0.50 (55%) in r²SCAN+rVV10, 0.35 (39%) in optB88-vdW and 0.16 (18%) in RPBE. On average rev-vdW-DF2 put the 7 from the gas 0.56 eV (77%) too low, the 5 splittings on the surface 0.29 eV (31%) too low and the 3 recombinations 0.28 eV (22%) too high. In rev-vdW-DF2, 29 differences between them of over 0.2 eV (0.87 on average) were 58% off, and 86% had the right sign. So rev-vdW-DF2 missed our pass mark (0.2 eV and 25%, with differences under 50% off and 85% right in sign). RPBE met it. Trends between faces are barely tested. No measured case had a halogen, a precursor or a large ligand, or was on Mo or a silicide.", "In all 26 whole reactions that were checked against tabulated enthalpies (of metal halides, carbonyls and RuO₄), all four methods put the way from the gaseous precursor to the film too far uphill, by a mean 1.6 to 1.9 eV a molecule (47% to 57% of the mean size). Their spread doesn't show this error, and how it's shared among the steps is unknown.", "That check is of clean faces. Among spectators only two values were checked, water's binding among O on Ru and CO's barrier to burning among O on Rh (with 0.44 of a layer, against the measured 0.5), and the mean absolute error was 0.18 eV (20% of the mean size) in rev-vdW-DF2, 0.33 (37%) in r²SCAN+rVV10, 0.18 (21%) in optB88-vdW and 0.27 (30%) in RPBE. These are too few for a pass.", "A lower arrangement may exist. A fragment that is no step's reactant has seldom had such a start.", "It found one for 1 of the 2 that had none.", "In 14 random cases with no spin in the narrower cells, VASP's r²SCAN+rVV10 gave the saddles' heights over their two ends within 0.008 eV of this program's on average (1.0% of their mean size), and 0.04 eV at worst."], "outcome": "On the lowest proposed path DFT couldn't converge this step's saddle, so the barrier is only an estimate, which may be too high or too low. The top is no stationary point: DFT relaxed it with its reacting coordinates held where PET-MAD's path was highest, and with springs on any other bond within the adsorbate that was about to part. Its distances from the slab were held too, as a first relaxation slid away from that point or was otherwise unsound. ", "in_rev-vdW-DF2": {"apart": {"Sc(Me-amd)Cp2*": "C to 1 Sc"}, "at_the_top": {"bonds_to_the_slab_Å": {"C17–Sc(s)": [2.48], "C19–Sc(s)": [2.51], "C21–Sc(s)": [2.63], "C23–Sc(s)": [2.67], "C25–Sc(s)": [2.59]}, "own_bonds_Å": {"Sc1–N6": 2.23, "C2–N6": 1.47, "Sc1–C7": 2.56, "N6–C7": 1.36, "C7–C8": 1.5, "Sc1–N12": 2.31, "C7–N12": 1.34, "N12–C13": 1.46, "Sc1–C17": 2.45, "Sc1–C19": 2.47, "C17–C19": 1.45, "C19–C21": 1.42, "C21–C23": 1.42, "C17–C25": 1.42, "C23–C25": 1.41, "Sc1–C27": 2.52, "Sc1–C29": 2.47, "C27–C29": 1.42, "Sc1–C31": 2.4, "C29–C31": 1.42, "Sc1–C33": 2.4, "C31–C33": 1.43, "Sc1–C35": 2.47, "C27–C35": 1.42, "C33–C35": 1.42}, "bader_charge_e": -0.33, "bader_charges_e": {"Sc1": 1.74, "C2": 0.29, "N6": -1.22, "C7": 0.91, "C8": 0.0, "N12": -1.2, "C13": 0.33, "C17": -0.31, "C19": -0.31, "C21": -0.12, "C23": -0.11, "C25": -0.12, "C27": -0.14, "C29": -0.13, "C33": -0.16, "C35": -0.15}, "work_function_eV": {"the_layer_alone": 4.2, "with_it": 3.25}, "to_the_nearest_spectators_Å": ["H3–H(l) 2.38", "C7–H(l) 2.43", "H20–H(l) 2.51"]}}, "notes": ["The clean face's top is no saddle.", "Past the top further bonds part, to give Sc(Cp)* + Me-amd* + (Cp)*, so the path doesn't end at the equation's products.", "The two faces' tops are bound in unlike ways, so their difference includes a change of path.", "In RPBE the reactant lies above the free molecule at this structure, so barriers and rates from that state mean little there."], "doubts": ["The barrier to getting through the layer from the gas has no estimate here, and may be what limits this step."], "run_times": ["a search for a fragment's layers with the learned potential PET-MAD (160 atoms): 3,886 s on 16 vCPUs (AMD EPYC).", "anneals by molecular dynamics, and relaxations with a learned potential, and not DFT (126 atoms): 134 s on one shared H100.", "relaxations with a learned potential, and not DFT (126 atoms): 1 s on one shared H100.", "rev-vdW-DF2 relaxation of a slab in our DFT code, 5 runs (126 atoms): 63 to 262 s each on 16 vCPUs (AMD EPYC, Intel Xeon).", "rev-vdW-DF2 single point on a slab in our DFT code, with a search for lower electronic states, 4 runs (126 to 162 atoms): 46 to 1,091 s each on 16 vCPUs (AMD EPYC, Intel Xeon).", "a search for a fragment's poses with the learned potential PET-MAD (148 atoms): 2,035 s on 16 vCPUs (AMD EPYC).", "a search for a step's saddles with the learned potential PET-MAD, 2 runs (148 to 162 atoms): 6,558 to 6,645 s each on 16 vCPUs (AMD EPYC).", "a search for a fragment's poses among spectators with the learned potential PET-MAD (162 atoms): 736 s on 16 vCPUs (AMD EPYC).", "rev-vdW-DF2 search for a saddle and its ends in our DFT code, with the learned potential PET-MAD choosing the steps (162 atoms): 10,732 s on 16 vCPUs (Intel Xeon).", "r²SCAN+rVV10 single point on a slab in our DFT code, with a search for lower electronic states, 2 runs (126 to 162 atoms): 152 to 292 s each on 16 vCPUs (AMD EPYC, Intel Xeon).", "optB88-vdW single point on a slab in our DFT code, with a search for lower electronic states, 2 runs (126 to 162 atoms): 50 to 120 s each on 16 vCPUs (Intel Xeon).", "RPBE single point on a slab in our DFT code, with a search for lower electronic states, 2 runs (126 to 162 atoms): 40 to 87 s each on 16 vCPUs (AMD EPYC, Intel Xeon).", "rev-vdW-DF2 relaxation of a held top in our DFT code, with the learned potential PET-MAD choosing the steps (162 atoms): 164 s on 16 vCPUs (AMD EPYC).", "rev-vdW-DF2 force constants of an adsorbate by finite differences in our DFT code, 6 runs (162 atoms): 944 to 3,652 s each on 16 vCPUs (AMD EPYC, Intel Xeon)."]}